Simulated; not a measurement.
{"formula": "AgMg2GaS4", "space_group": "I-42m", "property": "point defect", "of": {"defect": "Ga on Mg's site"}, "method": {"name": "r²SCAN supercell at one k-point, searched from several starting structures in PBEsol, corrected for its size, and set against HSE06's band edges", "program": "VASP 6.6.1, with our DFT code for the band edges and the permittivity, and pydefect 0.10.1 for the correction", "known_error": "This sort of defect wasn't checked systematically, but donors' levels deeper than 0.1 eV were 0.4 eV from measured ones on average, and anion vacancies' 0.6 eV; formation energies were 0.5 eV off for Schottky and Frenkel pairs, nearly all in halides, and a like calculation of neutral oxygen vacancies was 0.8 eV off."}, "notes": ["Charges from +1 to −1 were calculated, in a supercell of 48 atoms whose images lie 10.5 Å apart. There, at one mean-value k-point, away from Γ, VASP relaxed nine defect structures with PBEsol, and then, with r²SCAN, the best at each charge that the defect held. A relaxation stops, often at its first step in the second functional, once it is predicted to gain under 4 meV more in the first or 8 meV in the second, and that gain is counted. One that runs out of steps may have up to 50 meV left. The size correction (after Kumagai and Oba) uses a static permittivity of 7.3.", "The remaining notes are on the crystal's structure and ground state.", "r²SCAN puts Cu's and Ag's filled d levels too high, so such a compound's gap is typically 0.6 to 1.1 eV too narrow, and can close."], "caution": "Some of these results are doubtful; see the notes after them.", "structure": {"cell": {"a": 5.737, "c": 10.749}, "sites": [["Ag", "2a", 0, 0, 0], ["Mg", "4d", 0, 0.5, 0.25], ["Ga", "2b", 0, 0, 0.5], ["S", "8i", 0.2285, 0.2285, 0.3763]], "relaxed_in": "r²SCAN", "starting_structure": "a calculated one from the Alexandria database"}, "values": {"host_band_gap_eV": 3.27, "stable_charges": null, "transition_levels": [{"charges": "+1/0", "above_valence_band_eV": null, "below_conduction_band_eV": null}, {"charges": "0/-1", "above_valence_band_eV": null, "below_conduction_band_eV": null}], "formation_energy_with_fermi_level_at_valence_band_top_eV": {"+1": -1.45, "0": null, "-1": 4.34}, "formation_energy_with_fermi_level_in_mid_gap_eV": null, "growth_for_these_energies": {"favours_the_defect": "most", "chemical_potentials_from_elements_at_0_K_eV": {"Ga": -0.85, "Mg": -2.51}, "in_equilibrium_with": ["the phases into which the crystal would decompose, in its place", "elemental Ag", "solid MgS from the Materials Project", "solid AgGaS₂ from the Materials Project", "solid MgGa₂S₄ from the Materials Project"]}, "opposite_growth": {"chemical_potentials_from_elements_at_0_K_eV": {"Ga": -2.29, "Mg": -3.32}, "in_equilibrium_with": ["the phases into which the crystal would decompose, in its place", "solid MgS from the Materials Project", "solid AgGaS₂ from the Materials Project", "solid AgS₂ (structure by analogy)", "solid Ag₂S from the Materials Project"], "adds_to_formation_energy_eV": 0.64}, "unpaired_electrons": {"+1": 0, "0": 1, "-1": 0}}, "ground_state": {"method": "r²SCAN", "program": "our DFT code", "energy_above_hull_meV_per_atom": 12, "magnetic_order": "none"}, "notes_on_the_results": {"notes": ["Aligned by the mean electrostatic potential, HSE06's valence-band top lies 0.54 eV below r²SCAN's, and its conduction-band bottom 0.13 eV above r²SCAN's, whose gap is 2.60 eV with the supercell's settings. Unless it is said below, a deep level stays put while those edges move, so its depth changes by that edge's shift.", "The charges' crossing (+1/−1) lies 2.90 eV above the valence-band top.", "At a charge of +1, it has 4 S at 2.32 Å, where Mg had 4 S at 2.45 Å. At a charge of −1, it has 3 S at 2.50 to 2.58 Å, 1 Ag at 2.76 Å and 1 Mg at 2.87 Å, where Mg had 4 S at 2.45 Å (of which 1 S is now 3.78 Å away), and lies 1.5 Å off the site. At a charge of 0 the defect has the localised electron. 40% of its orbital is on one Ga, with 45% in all on four S nearby. The Ga's 4 bonds to S, of 2.32 Å, lengthen by 0.16 Å.", "These energies put the crystal 12 meV per atom above its competing phases of other formulas, which is within the functional's error, so it is taken as level with them, which narrows the chemical potentials' range or fixes them.", "The following capture's numbers are only for information, and aren't settled, since the energy of one of its two charges isn't. At a charge of 0 the defect can capture a hole from the valence-band top, which frees 2.53 eV. The atoms then move, by 2.8 amu^½ Å in mass-weighted distance, and give 0.76 eV to phonons, so the emission peaks at 1.77 eV. Of that relaxation, 0.14 eV is the correction for the cell's size, mostly for the ions' polarisation beyond it. The motion and its forces are only those within the cell. By the forces that set off that motion, the phonons' mean energy is 33 meV, and so the Huang–Rhys factor is 23. That makes the band 0.37 eV wide at half its height in the cold, and 0.50 eV at 300 K. The two states' parabolas cross 1.0 eV up, which is the classical barrier to capture without light. Any error in HSE06's gap passes into these energies.", "At a charge of 0 the electron is loosely trapped. In our tests such ones came out up to 1.1 eV deeper than in HSE06, so that charge's energy and levels aren't settled. That charge may be the lowest in mid-gap, so the energy there isn't settled.", "These numbers aren't settled, and are only for information. The charges that came out stable are +1, 0 and −1. With the Fermi level at the valence-band top, the formation energy came out at 1.08 eV at a charge of 0. A localised carrier's energy is from an orbital of the distorted cell without it, and moves with its band edge from r²SCAN to HSE06. Counted from the valence-band top, the runs put the level (+1/0) at 2.53 eV and the level (0/−1) at 3.26 eV. In mid-gap the formation energy came out at 0.18 eV.", "With the Fermi level less than 1.45 eV above the valence-band top its energy is below zero, so it would form until it had pushed the Fermi level back.", "Only the nearest neighbours are listed, so longer bonds may be left out. HSE06 often makes so wide a gap too narrow, by a few tenths of an eV or, in the widest, by over 2 eV, so levels may lie further from one edge or both than is given, and one just inside the true gap may be missed. The edges' error also passes into the formation energies of charged states, and of those with a shallow or localised carrier."]}, "run_times": {"this_property": ["Our DFT code, r²SCAN single point (8 atoms, 75 k-points): 8 s on 4 vCPUs (Intel Xeon Platinum 8488C).", "Our DFT code, HSE06 single point with band energies (8 atoms, 75 k-points, bands at 1 k-point): 30 s on 16 vCPUs (AMD EPYC).", "Our DFT code, r²SCAN single point with band energies (8 atoms, 5×5×5 k-mesh, bands at 4 k-points): 5 s on 4 vCPUs (Intel Xeon 6975P-C).", "Our DFT code, r²SCAN DFPT Γ-point phonons, permittivity and Born charges with their ground state (8 atoms, 5×5×5 k-mesh, further k-points of its own for the field's response): 43 s on 4 vCPUs (AMD EPYC 9R45).", "pydefect, finite-size charge corrections, 12 runs: 2 to 4 s each on 4 vCPUs, summing to 32 s.", "Its runs, timed or not, include those on the perfect crystal, and any on an element, but not those behind its hull of competing phases."]}}